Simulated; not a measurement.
{"formula": "Ti2AgSn", "space_group": "P4/mmm", "property": "Bader charges", "method": {"name": "r²SCAN, with Bader's analysis of the density", "program": "our DFT code", "known_error": "In our tests on over 100 crystals, our DFT code's and VASP's mean charges of an element differed by 0.01 e in the median, and by about 0.3 e at most, in perchlorates, where our DFT code's match a calculation with all the electrons."}, "notes": ["A Bader charge is not an oxidation state: in a salt it's usually smaller, and in an alloy it also counts how the atoms share the space.", "Our own script averages the atoms' charges, and gives any maximum of the density on a bond between two like atoms of a non-metal or metalloid to those atoms.", "Electrons between the atoms, as in an electride, count as an atom's unless the density has a maximum there.", "The values leave out spin–orbit coupling.", "The remaining notes are on the crystal's structure and ground state.", "r²SCAN can give a metal moments that are too large, or that the real one lacks, and can choose the wrong order."], "values": {"mean_charges_e": {"Ti": 1.02, "Ag": -1.14, "Sn": -0.9}, "mean_basin_volumes_Å3": {"Ti": 12.9, "Ag": 22.1, "Sn": 24.9}}, "structure": {"cell": {"a": 4.122, "c": 4.286}, "sites": [["Ti", "2e", 0, 0.5, 0.5], ["Ag", "1a", 0, 0, 0], ["Sn", "1c", 0.5, 0.5, 0]], "relaxed_in": "r²SCAN", "starting_structure": "a calculated one from the Alexandria database"}, "ground_state": {"method": "r²SCAN", "program": "our DFT code", "energy_above_hull_meV_per_atom": 58, "magnetic_order": "antiferromagnetic"}, "run_times": {"this_property": ["Our DFT code, r²SCAN single point with Bader charges (8 atoms, 576 k-points, spin-polarised): 59 s on 4 vCPUs (Intel Xeon)."]}}